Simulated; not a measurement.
{"formula": "C30H40Br2O2S2", "space_group": "P-1", "property": "spin–orbit splittings at the band edges", "method": {"name": "r²SCAN with spin–orbit coupling", "program": "dft", "known_error": "In our tests on 11 semiconductors with no atom heavier than tellurium, r²SCAN's split-off energies were typically 5% under the measured ones (in Carrier and Wei, arXiv:cond-mat/0403409), while its gaps are usually too narrow, and its spin splittings have had only one test against measurement (Sakano et al., arXiv:1205.3005)."}, "notes": ["The bands, and so the gap, were made self-consistent with spin–orbit coupling, with no atom moved.", "The crystal has an inversion, which with time reversal keeps every level twofold, so no band's spins are split.", "Coordinates of k are in the reciprocal axes of the conventional cell.", "The remaining notes are on the crystal's structure and ground state.", "In a crystal of molecules, the gap in r²SCAN+rVV10 was typically 35 to 45% narrower than by G₀W₀ in our tests."], "structure": {"cell": {"a": 4.507, "b": 7.755, "c": 20.233, "alpha": 97.87, "beta": 93.56, "gamma": 91.56}, "sites": [["C", "2i", 0.0044, 0.4166, 0.2015], ["C", "2i", 0.0071, 0.1911, 0.5614], ["C", "2i", 0.0446, 0.4607, 0.9096], ["C", "2i", 0.0429, 0.7301, 0.1136], ["C", "2i", 0.145, 0.6898, 0.7531], ["C", "2i", 0.1746, 0.8673, 0.7587], ["C", "2i", 0.2018, 0.5507, 0.8584], ["C", "2i", 0.1993, 0.8164, 0.0613], ["C", "2i", 0.2705, 0.0095, 0.0837], ["C", "2i", 0.2871, 0.5047, 0.4485], ["C", "2i", 0.3387, 0.6501, 0.4969], ["C", "2i", 0.3438, 0.9221, 0.7081], ["C", "2i", 0.383, 0.1998, 0.3971], ["C", "2i", 0.4401, 0.7917, 0.6628], ["C", "2i", 0.4452, 0.3538, 0.4507], ["H", "2i", 0.0898, 0.5406, 0.2295], ["H", "2i", 0.0595, 0.7993, 0.0144], ["H", "2i", 0.0986, 0.0621, 0.5544], ["H", "2i", 0.075, 0.9557, 0.7964], ["H", "2i", 0.1144, 0.7918, 0.3932], ["H", "2i", 0.0662, 0.0807, 0.0912], ["H", "2i", 0.159, 0.1996, 0.8739], ["H", "2i", 0.1537, 0.4673, 0.0763], ["H", "2i", 0.117, 0.5054, 0.4084], ["H", "2i", 0.1872, 0.2899, 0.5655], ["H", "2i", 0.1907, 0.4693, 0.9554], ["H", "2i", 0.1975, 0.3465, 0.1833], ["H", "2i", 0.1866, 0.7439, 0.1599], ["H", "2i", 0.145, 0.1924, 0.3815], ["H", "2i", 0.2997, 0.6763, 0.8825], ["H", "2i", 0.3868, 0.4725, 0.8403], ["H", "2i", 0.4047, 0.7485, 0.0501], ["H", "2i", 0.3915, 0.0689, 0.0469], ["H", "2i", 0.406, 0.0301, 0.1311], ["H", "2i", 0.4328, 0.0789, 0.417], ["O", "2i", 0.1887, 0.7998, 0.4961], ["S", "2i", 0.3233, 0.5947, 0.6851], ["Br", "2i", 0.4318, 0.1611, 0.7055]], "relaxed_in": "r²SCAN+rVV10", "starting_structure": "a measured one from the Crystallography Open Database"}, "values": {"r²SCAN_gap_without_the_coupling_eV": 3.16, "r²SCAN_gap_with_the_coupling_eV": 3.16, "valence_top_at": "near k = (0.5, −0.5, 0.17)", "conduction_bottom_at": "near k = (0.42, 0.46, −0.04)", "valence_spin_splitting_meV": 0, "valence_spin_splitting_coefficient_α_eV_Å": 0, "conduction_spin_splitting_meV": 0, "conduction_spin_splitting_coefficient_α_eV_Å": 0}, "ground_state": {"method": "r²SCAN+rVV10", "program": "dft", "energy_above_hull_meV_per_atom": 132, "magnetic_order": "none"}, "notes_on_the_results": {"notes": ["Without the coupling, neither edge is a threefold level that lies clear of the other bands, so no split-off energy is given."]}, "run_times": {"this_property": ["r²SCAN single point, 2 runs (76 atoms): 10 s (15 k-points) and 21 s (64 k-points) on 16 vCPUs (Intel Xeon).", "r²SCAN single point with band energies, 3 runs (76 atoms, 15 k-points): from 16 s (bands at 15 k-points) to 50 s (bands at 77 k-points) on 16 vCPUs (Intel Xeon), summing to 87 s.", "r²SCAN+SOC single point with band energies (76 atoms, 15 k-points, with a search for the band edges over many further k-points): 25 s on 16 vCPUs (Intel Xeon).", "Together these used 38 vCPU-minutes."]}}